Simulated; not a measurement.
{"molecule": "RhCp(NMe3)", "what": "The cross section and rate for the ionisation of (cyclopentadienyl)(trimethylamine)rhodium by electrons, with its polarisability, in the gas", "formula": "C8H14NRh", "ligands": {"Cp": "cyclopentadienyl", "NMe3": "trimethylamine"}, "about": "Each species is calculated as one molecule in vacuum, in its lowest form found. Molecules are chosen to fill series, and some have never been made.", "series": ["The ions of MCp(NMe3), in the gas", "The ions of RhCpL (L neutral), in the gas"], "method": {"structure": "The lowest form found of the neutral, a triplet, from starts that the learned potential OrbMol-v2 proposed. It was relaxed in ωB97X-D3(BJ), in PySCF.", "cross_section": "The binary-encounter-Bethe (BEB) model of Kim and Rudd (Phys. Rev. A 50, 3954), a formula with no fitted constant, on the binding and kinetic energies of Hartree–Fock orbitals from PySCF 2.15.1. Those are in def2-TZVP. The level with the largest share (82%) of the orbital that ωB97X-D3(BJ)'s ion lacks is moved to ωB97M-V's vertical ionisation energy, as is any that lies above that, and the others keep Hartree–Fock's energies, which are often too deep. The rates depend strongly on those levels, so they're rougher than the peak. It's the total over all the ions that a collision gives, but leaves out excitation followed by autoionisation. Orbitals of like energies are listed together. Atoms beyond Ne have that basis uncontracted, and SBKJC core potentials, after Huo and Kim (Chem. Phys. Lett. 319, 576). Ionisation from those cores is left out.", "on_G₀W₀'s_levels": "The same sum, on ωB97X-D3(BJ)'s orbitals in that basis, with their binding energies from PySCF's G₀W₀ (density-fitted, by analytic continuation), and with no level moved. Each estimates a band of the photoelectron spectrum, without spin–orbit coupling, though beyond about 20 eV a real band often breaks up into satellites. Levels that DFT puts deeper than 40 eV only keep DFT's energies, and are marked so. A level's make-up is Löwdin's, in the free atoms' orbitals. Each spin has levels of its own, which only roughly stand for the ion's multiplets.", "dipole_and_polarisability": "ωB97M-V without its VV10 term, in PySCF, with all electrons in x2c-TZVPPall and diffuse functions. The polarisability is the electronic part alone, from the dipole in small static fields."}, "checks_against_measurements": ["On 1 measured peak cross section of a transition metal's compound, BEB on Hartree–Fock's levels is off by 0.30 Å² (2.0%), but that is too few to judge. BEB on G₀W₀'s levels is off by 9.7%.", "The rates, and the cross sections away from the peak, aren't checked.", "On 23 measured first photoelectron bands of transition metals' compounds (mostly closed shells), G₀W₀ is off by a mean of 0.25 eV (2.6%) and at most 0.7 eV, which passes the limit of 5% that was set beforehand. Their deeper levels aren't checked.", "On 16 measured polarisabilities (of hydrides, halides, three metallocenes and OsO4), ωB97M-V is off by a mean of 0.31 Å³ (3.6%), which passes the limit of 6% that was set beforehand, as do its trends. It had no case like this one, so this counts as unchecked."], "vertical_ionisation_energy_eV": {"ωB97M-V": 5.77, "PBE0-D3(BJ)": 5.75, "r²SCAN-D4": 5.75, "B2GP-PLYP-D3(BJ)": 5.68}, "Hartree–Fock_orbitals_[binding_eV,kinetic_eV,electrons]": [[6.4, 38.4, 1, "moved to the ionisation energy"], [6.7, 39.2, 1], [8.1, 39.8, 2], [8.8, 64.9, 1], [9.0, 61.6, 1], [9.5, 67.2, 1], [9.6, 60.3, 1], [10.3, 72.8, 2], [11.0, 61.3, 1], [11.9, 42.4, 1], [12.0, 63.8, 1], [12.7, 48.7, 1], [13.4, 36.5, 4], [13.7, 29.2, 2], [14.3, 34.8, 6], [14.6, 37.1, 2], [14.8, 29.6, 2], [15.6, 28.2, 4], [17.9, 30.9, 4], [18.5, 27.0, 4], [19.3, 35.3, 4], [22.8, 38.5, 2], [25.2, 41.0, 4], [26.6, 36.8, 4], [30.8, 38.3, 2], [34.4, 46.4, 2], [60.4, 64.9, 3], [63.9, 64.8, 2], [65.4, 64.8, 1], [98.2, 43.2, 1], [101.4, 43.0, 1], [305.5, 435.9, 16], [424.7, 602.0, 2]], "BEB_cross_section_Å²": {"8 eV": 0.682, "10 eV": 1.88, "12 eV": 3.36, "15 eV": 5.95, "20 eV": 11.5, "30 eV": 19.8, "50 eV": 26.8, "70 eV": 28.3, "100 eV": 27.6, "200 eV": 22.1, "500 eV": 13.1, "1000 eV": 7.94}, "its_peak": {"eV": 74, "Å²": 28.4}, "BEB_rate_coefficient_for_Maxwellian_electrons_m³_per_s": {"kT = 2 eV": {"value": 2.3e-15, "with_the_methods'_highest_and_lowest_ionisation_energies": [2.3e-15, 2.4e-15]}, "kT = 3 eV": {"value": 1.1e-14, "with_the_methods'_highest_and_lowest_ionisation_energies": [1.1e-14, 1.1e-14]}, "kT = 5 eV": {"value": 5e-14, "with_the_methods'_highest_and_lowest_ionisation_energies": [5e-14, 5e-14]}, "kT = 10 eV": {"value": 2.1e-13, "with_the_methods'_highest_and_lowest_ionisation_energies": [2.1e-13, 2.2e-13]}}, "on_G₀W₀'s_levels": {"G₀W₀_levels_[binding_eV,kinetic_eV,electrons,make-up]": [[5.8, 48.5, 1, "49% C 2p, 33% Rh 4d"], [6.0, 50.8, 1, "63% C 2p, 34% Rh 4d"], [6.6, 67.8, 2, "90% Rh 4d"], [7.0, 66.2, 1, "81% Rh 4d"], [7.5, 68.3, 2, "87% Rh 4d"], [7.6, 69.7, 1, "88% Rh 4d"], [8.4, 39.0, 2, "72% C 2p, 24% Rh 4d"], [9.1, 50.3, 1, "40% C 2p, 38% Rh 4d"], [9.6, 54.7, 1, "54% Rh 4d, 42% C 2p"], [10.7, 43.7, 1, "47% N 2p, 20% H 1s"], [11.0, 47.1, 1, "33% N 2p, 24% Rh 4d"], [12.3, 37.0, 4, "78% C 2p"], [12.4, 29.4, 1, "83% C 2p"], [12.8, 32.5, 2, "74% C 2p"], [13.1, 34.9, 3, "66% C 2p, 25% H 1s"], [13.5, 35.0, 4, "54% C 2p, 28% H 1s"], [13.9, 30.4, 2, "57% C 2p, 40% H 1s"], [14.7, 28.8, 4, "59% C 2p, 34% H 1s"], [16.6, 32.1, 4, "49% C 2p, 23% H 1s"], [16.8, 27.1, 4, "52% C 2p, 25% H 1s"], [17.2, 36.2, 4, "48% C 2p, 25% C 2s"], [20.5, 39.5, 2, "36% H 1s, 24% C 2s"], [21.6, 41.9, 4, "55% C 2s, 29% C 2p"], [23.5, 37.9, 4, "47% C 2s, 30% H 1s"], [26.0, 38.9, 2, "63% C 2s, 24% C 2p"], [29.4, 47.3, 2, "44% N 2s, 25% C 2s"], [53.9, 65.2, 3, "99% Rh 4p", "DFT's"], [55.0, 65.3, 2, "100% Rh 4p", "DFT's"], [56.1, 65.1, 1, "99% Rh 4p", "DFT's"], [88.0, 43.8, 2, "98% Rh 4s", "DFT's"], [279.6, 435.5, 16, "99% C 1s", "DFT's"], [393.6, 601.5, 2, "100% N 1s", "DFT's"]], "BEB_cross_section_Å²": {"8 eV": 1.17, "10 eV": 3.16, "12 eV": 5.24, "15 eV": 9.03, "20 eV": 15.9, "30 eV": 25.5, "50 eV": 32.9, "70 eV": 34.2, "100 eV": 32.9, "200 eV": 26.0, "500 eV": 15.2, "1000 eV": 9.19}, "its_peak": {"eV": 70, "Å²": 34.2}, "BEB_rate_coefficient_for_Maxwellian_electrons_m³_per_s": {"kT = 2 eV": 3.6e-15, "kT = 3 eV": 1.7e-14, "kT = 5 eV": 7.1e-14, "kT = 10 eV": 2.8e-13}, "agreement": "Its first level, at 5.81 eV, is 1% above ωB97M-V's vertical ionisation energy without its spin–orbit shift. Its peak is 20% above that on Hartree–Fock's levels, and its rate at kT = 3 eV is 52% above theirs."}, "in_ωB97M-V": {"dipole_moment_D": 4.62, "mean_polarisability_Å³": 20.6}, "atoms_in_ωB97X-D3(BJ)_Å": "Rh 0.000 0.000 0.000; C -1.510 0.188 1.612; C -1.083 -1.178 1.593; C 0.294 -1.217 1.966; C 0.723 0.120 2.215; C -0.387 0.989 1.996; H -2.525 0.546 1.439; H -1.711 -2.042 1.376; H 0.903 -2.116 2.068; H 1.719 0.425 2.537; H -0.391 2.070 2.139; C 1.733 1.134 -2.203; N 1.557 -0.170 -1.546; C 1.140 -1.175 -2.536; C 2.820 -0.586 -0.918; H 0.782 1.451 -2.653; H 2.506 1.080 -2.996; H 2.034 1.881 -1.457; H 1.898 -1.283 -3.337; H 1.001 -2.143 -2.038; H 0.185 -0.873 -2.988; H 3.114 0.160 -0.168; H 2.671 -1.547 -0.409; H 3.625 -0.688 -1.673", "run_times": ["ωB97X-D3(BJ) relaxations of a neutral species, with its vibrations, and its single points in four functionals and with spin–orbit coupling, and its ions at that structure, its Hartree–Fock orbitals and its dipole in small fields, in PySCF (24 atoms): 2,249 s on 16 vCPUs (AMD EPYC).", "ωB97X-D3(BJ) single points of a neutral and its cation, with the neutral's Hartree–Fock orbitals and G0W0 levels, in PySCF (24 atoms): 562 s on 16 vCPUs (AMD EPYC)."]}